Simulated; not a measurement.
{"formula": "SrNiF4", "space_group": "Cmcm", "property": "band gap", "method": {"name": "HSE06, without phonons or spin–orbit coupling", "program": "dft", "known_error": "In our tests on 44 magnetic insulators of 3d metals, HSE06 missed the measured gap, mostly an edge of absorption, by 0.7 eV on average, and was usually too wide."}, "notes": ["Whether the gap is direct is judged in the zone of the magnetic cell, which is twice as large as the crystal's primitive cell and folds its bands.", "Excitations within a partly filled d shell can absorb light far below this gap.", "The remaining notes are on the crystal's structure and ground state.", "r²SCAN+U can choose the wrong magnetic order, or give one to a crystal that really has none."], "structure": {"cell": {"a": 4.079, "b": 14.612, "c": 5.508}, "sites": [["Sr", "4c", 0, 0.3381, 0.25], ["Ni", "4c", 0, 0.094, 0.25], ["F", "4a", 0, 0, 0], ["F", "4c", 0, 0.6021, 0.25], ["F", "8f", 0, 0.19, 0.5039]], "relaxed_in": "r²SCAN+U (U = 2.4 eV on Ni)", "starting_structure": "a calculated one from the Alexandria database"}, "values": {"band_gap_eV": 6.36, "gap_type": "indirect", "least_direct_gap_eV": 6.4, "sizes_of_the_largest_moments_within_atomic_spheres_μB": {"Ni": 1.73}}, "ground_state": {"method": "r²SCAN+U", "program": "dft", "energy_above_hull_meV_per_atom": 54, "band_gap_eV": 5.27, "magnetic_order": "antiferromagnetic"}, "notes_on_the_results": {"notes": ["The remaining notes are on the crystal's structure and ground state.", "Another structure of this formula, one from the Materials Project in space group Cmc2_1, lies 40 meV per atom below the crystal."]}, "run_times": {"this_property": ["HSE06 single point with band energies (24 atoms, 18 k-points, bands at 6 k-points, spin-polarised): 57 s on 16 vCPUs (AMD EPYC)."]}}